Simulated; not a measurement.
{"formula": "Co2Ni2Pt", "space_group": "C2/m", "property": "magnetic ground state among collinear orders", "method": {"name": "r²SCAN", "program": "dft", "known_error": "On metals of V to Ni other than oxides and halides in our tests, it told rightly whether a magnet has a net moment or is an antiferromagnet in 82 of 96, made strong magnets' net moments 14% too large on average, and gave moments to 13 of 22 that have no magnetic order. Its competing phases and elements may have used any of our builds. Put on one zero, their energies agreed within 0.13 meV per atom in nine of ten, but about one magnetic run in fifty ended in another state."}, "notes": ["The moments are spins alone, and a site's is that within a sphere whose radius is about 0.4 of its atom's shortest bond.", "The values with spin–orbit coupling rest on a further run, with no atom moved and the spins started along c. All the others leave it out.", "Moments that are too large can reverse the polarisation's sign, as they do in iron.", "r²SCAN puts the magnetic metals Cr, Fe and Co too low in energy beside many of their compounds, so one that has been made can seem unstable, most of all where that element is among its competing phases.", "In our tests r²SCAN made most magnetic metals' net moments too large, a few by over half. A weak moment can be several times too large, and even a large one may not be real."], "caution": "Some of these results are doubtful; see the notes after them.", "structure": {"cell": {"a": 7.899, "b": 3.645, "c": 5.587, "beta": 133.14}, "sites": [["Co", "4i", 0.1934, 0, 0.596], ["Ni", "4i", 0.4039, 0, 0.2096], ["Pt", "2a", 0, 0, 0]], "relaxed_in": "r²SCAN", "starting_structure": "a calculated one from the Alexandria database"}, "values": {"magnetic_order": "ferromagnetic", "kind_of_order_is_decided_in_this_method": true, "net_moment_μB_per_formula_unit": 5.75, "magnetisation_T": 1.14, "site_moments_μB": {"Co": 2.07, "Ni": 0.83, "Pt": 0.37}, "spin_polarisation_at_fermi_level_percent": -71, "with_spin_orbit": {"sizes_of_spin_moments_μB": {"Co": 2.06, "Ni": 0.81, "Pt": 0.37}, "net_spin_moment_μB_per_formula_unit": 5.72}, "without_it_on_the_same_k_points": {"sizes_of_spin_moments_μB": {"Co": 2.07, "Ni": 0.82, "Pt": 0.38}, "net_spin_moment_μB_per_formula_unit": 5.76}, "list_of_orders": [{"order": "parallel spins", "energy_meV_per_magnetic_atom": 0}, {"order": "spins opposed in none of the Co–Co pairs at 2.45 Å, none of the Ni–Ni pairs at 2.47 Å, none of the Co–Ni pairs at 2.50 Å, none at 2.56 Å and all at 2.59 Å (0.6 μB on Ni)", "energy_meV_per_magnetic_atom": 76}, {"order": "spins opposed in none of the Co–Co pairs at 2.45 Å, none of the Ni–Ni pairs at 2.47 Å, none of the Co–Ni pairs at 2.50 Å, all at 2.56 Å and none at 2.59 Å (0.6 μB on Ni)", "energy_meV_per_magnetic_atom": 111}, {"order": "spins opposed in all of the Co–Co pairs at 2.45 Å, all of the Ni–Ni pairs at 2.47 Å, none of the Co–Ni pairs at 2.50 Å, all at 2.56 Å and none at 2.59 Å (0.2 μB on Ni)", "energy_meV_per_magnetic_atom": 147}]}, "ground_state": {"method": "r²SCAN", "program": "dft", "energy_above_hull_meV_per_atom": 37}, "notes_on_the_results": {"notes": ["By their coarse meshes of k-points, the list's energies can be several meV off.", "The polarisation is averaged over about 0.1 eV, and is negative since it favours the minority spin.", "This is the lowest state found from 24 collinear starts. The list's distances and energies, per Co or Ni atom, are from rougher runs with fewer k-points, on the structure relaxed from parallel spins. With the two compared states relaxed and with the full k-points, the best other state lies 72 meV per Co or Ni atom higher. The list leaves out further states, from +112 up."]}}